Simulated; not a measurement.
{"formula": "TiPdAs", "space_group": "Pnma", "property": "band gap", "method": {"name": "HSE06, without phonons or spin–orbit coupling", "program": "dft", "known_error": "In our tests HSE06 closed several narrow gaps, of up to 0.3 eV, and an optical one of 0.75 eV. A zero can also be false where the real crystal has a lower symmetry."}, "notes": ["The run keeps the crystal's symmetry, so it could miss a gap that needs orbitals or charges to order.", "The remaining notes are on the crystal's structure and ground state.", "r²SCAN can give a metal moments that are too large, or that the real one lacks, and can choose the wrong order."], "caution": "The crystal's structure or ground state is in some doubt; see the notes after the results.", "structure": {"cell": {"a": 6.36, "b": 3.9, "c": 7.599}, "sites": [["Ti", "4c", 0.0374, 0.25, 0.1782], ["Pd", "4c", 0.1415, 0.25, 0.5629], ["As", "4c", 0.2378, 0.25, 0.8766]], "relaxed_in": "r²SCAN", "starting_structure": "a calculated one from the Alexandria database"}, "values": {"band_gap_eV": 0.0, "sizes_of_the_largest_moments_within_atomic_spheres_μB": {"Ti": 0.83}}, "ground_state": {"method": "r²SCAN", "program": "dft", "energy_above_hull_meV_per_atom": 36, "band_gap_eV": 0.0, "magnetic_order": "ferromagnetic"}, "notes_on_the_results": {"notes": ["Neither spin has a gap at the Fermi level in HSE06.", "The remaining notes are on the crystal's structure and ground state.", "Learned potentials relaxed some other structures of this formula and put them higher, and DFT didn't calculate them, so one may still be lower."]}, "run_times": {"this_property": ["HSE06 single point with band energies (12 atoms, 108 k-points, bands at 15 k-points, spin-polarised): 2.1 min on 16 vCPUs (AMD EPYC).", "HSE06 single point (12 atoms, 108 k-points, spin-polarised): 77 s on 16 vCPUs (AMD EPYC).", "Together these used 55 vCPU-minutes."]}}